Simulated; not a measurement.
{"formula": "AuGaSb", "space_group": "P-1", "property": "optical response and colour of a metal", "method": {"name": "r²SCAN", "program": "dft", "known_error": "In our tests on 21 metals, its reflectance near 633 nm missed the measured one by 4 percentage points in the median, but by 19 to 28 in copper, TiN and AuAl₂, and in an earlier test by 38 in VN."}, "notes": ["The spectrum is that of independent particles, without local fields or spin–orbit coupling. The free electrons' damping isn't calculated, but taken as 0.1 eV. The transitions between bands are smeared by 0.1 eV, and their lifetimes, which would smooth peaks and dips, are left out.", "A reflectance is a flat surface's at normal incidence, and the colour is that of its mirror reflection in daylight. They and ε are means over polarisations. The film is free-standing and has that mean ε, and the sunlight is AM1.5G. The sphere is far smaller than the wavelength, and a value for a range is a mean over photon energy.", "r²SCAN puts the filled d bands of Au too high, so any transitions from them begin too low, in a true metal by some tenths of an eV.", "The lowest plasmon is taken as the first energy at which ε₁ rises through zero with an ε₂ under 2, or under 5 if that zero is sharp. The strongest peak of energy loss can lie far higher. Over 8 eV ε₁ often grazes zero, so the plasmon can be many eV wide, and another zero could have counted. Its energy hasn't been tested against measurement."], "caution": "The crystal's structure or ground state is in some doubt; see the notes after the results.", "structure": {"cell": {"a": 4.056, "b": 5.251, "c": 6.584, "alpha": 85.39, "beta": 76.92, "gamma": 89.44}, "sites": [["Au", "2i", 0.171, 0.4777, 0.2879], ["Ga", "2i", 0.3867, 0.774, 0.5427], ["Sb", "2i", 0.2715, 0.2108, 0.9419]], "relaxed_in": "r²SCAN", "starting_structure": "a calculated one from the Alexandria database"}, "values": {"unscreened_plasma_energy_of_free_electrons_eV": 5.82, "least_unscreened_plasma_energy_over_polarisations_eV": 3.93, "polarisation_of_plasmon_and_onset": "in the direction in which the crystal conducts best", "lowest_plasmon_eV": 13.1, "interband_onset_eV": null, "reflectance_percent": {"450 nm": 72, "550 nm": 73, "633 nm": 74, "650 nm": 74}, "permittivity_at_633_nm": {"ε1": -20, "ε2": 30}, "interband_ε2": {"0.5 eV": 66, "0.75 eV": 60, "1 eV": 61, "1.25 eV": 56, "1.5 eV": 44, "2 eV": 28, "3 eV": 12, "5 eV": 4.2}, "plasmonic_quality_−ε1/ε2_at_633_nm": 0.66, "colour_CIELAB": {"L*": 88, "a*": 0, "b*": 1, "C*": 1}, "sunlight_absorbed_by_an_opaque_piece_percent": 26, "daylight_through_a_10_nm_film_percent": 15, "width_of_hyperbolic_range_eV": 0.0, "absorption_of_a_small_sphere_in_water_um2_per_um3": {"400 to 700 nm": 10, "700 to 1350 nm": 2.5}, "mean_interband_ε2_from_800_to_2500_nm": 57}, "ground_state": {"method": "r²SCAN", "program": "dft", "energy_above_hull_meV_per_atom": 121, "magnetic_order": "none"}, "notes_on_the_results": {"notes": ["The free electrons' plasma energy is 5.82 eV (6.9 at 52° from a, 6.2 at 38° from a and 3.9 at 40° from c). The plasmon is given for light polarised in the direction in which the crystal conducts best. With the transitions between bands, the lowest plasmon lies at 13.10 eV, where that polarisation's ε₁ rises through zero and ε₂, with the free electrons' part, is 0.97.", "For light polarised in the direction in which the crystal conducts best, the ε₂ of the transitions between bands is already over 1 at 0.3 eV, the lowest energy that is looked at, so no onset is given. A clear window, in which it stays under 1 just above the plasmon, is looked for only where the plasmon lies under 5 eV.", "At 633 nm, depending on the polarisation, the reflectance runs from 70 to 77%, a contrast of 7 points.", "The absorption of a small sphere of it in water has no strong, clear peak between 0.5 and 5 eV, but rises to 129 μm² per μm³ by 5 eV. The sphere's plasmon needs ε₁ near −3.5 and a small ε₂.", "From 0.49 eV to 1.38 eV, ε₁ is negative for one polarisation and positive for another. But to count as hyperbolic it has to be larger in size than ε₂ in both, and no such range is 0.05 eV wide. Within that stretch it comes nearest at 0.77 eV, where ε is −63 + 87i at 49° from a and 26 + 57i at 44° from b.", "The remaining notes are on the crystal's structure and ground state.", "Another structure of this formula, one built by analogy with a form of AuTlSb, in space group Pna2_1, lies 27 meV per atom below the crystal."]}, "run_times": {"this_property": ["r²SCAN single point with independent-particle optics (6 atoms, 420 k-points, 210-point k-mesh for the optics, 88 bands, k·p interpolation between the k-points): 41 s on 16 vCPUs (Intel Xeon)."]}}